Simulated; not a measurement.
{"formula": "BaB2Se6", "space_group": "Cmce", "property": "band gap", "method": {"name": "HSE06, without phonons or spin–orbit coupling, but for the values that name the coupling", "program": "dft", "known_error": "In our tests on 150 semiconductors to which it gave 1 to 4 eV, HSE06 missed the measured gap by 0.3 eV on average, and was up to about 1 eV too narrow in ionic ones."}, "notes": ["Coordinates of k are in the reciprocal axes of the conventional cell."], "values": {"band_gap_eV": 2.71, "gap_type": "direct", "valence_top_at": "zone-boundary point k = (1, 0, 0)", "conduction_bottom_at": "zone-boundary point k = (1, 0, 0)", "least_direct_gap_eV": 2.71, "band_gap_with_spin_orbit_eV": 2.71}, "structure": {"cell": {"a": 11.398, "b": 7.715, "c": 10.515}, "sites": [["Ba", "4a", 0, 0, 0], ["B", "8d", 0.3867, 0, 0], ["Se", "8f", 0, 0.0993, 0.3634], ["Se", "16g", 0.208, 0.1853, 0.5921]], "relaxed_in": "r²SCAN", "starting_structure": "a measured one from the Crystallography Open Database"}, "ground_state": {"method": "r²SCAN", "program": "dft", "energy_above_hull_meV_per_atom": 4, "band_gap_eV": 2.05, "magnetic_order": "none"}, "notes_on_the_results": {"notes": ["The conduction bands are as low at a point near k = (0.56, 0, 0), to within 0.01 eV.", "Spin–orbit coupling doesn't change the gap in r²SCAN on this structure, and so is taken not to change HSE06's."]}, "run_times": {"this_property": ["HSE06 single point with band energies (18 atoms, 24 k-points, bands at 3 k-points): 51 s on 16 vCPUs (AMD EPYC).", "r²SCAN+SOC single point with band energies (18 atoms, 24 k-points, with a search for the band edges over many further k-points): 26 s on 16 vCPUs (AMD EPYC).", "Together these used 21 vCPU-minutes.", "Of these, the runs added for a study of the band edges with spin–orbit coupling (methods run: r²SCAN+SOC) used 6.9 vCPU-minutes.", "A calculation may also rest on runs that weren't added for it."]}}